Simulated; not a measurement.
{"material": "Cu2ScAl", "space_group": "Fm-3m (225)", "method": "Plane-wave PAW DFT in our DFT code, on a perfect, fully ordered crystal, which may really be disordered, or stable only at another pressure or temperature. The main method, r²SCAN, relaxed it at 0 K within its space group, and searched its primitive cell for a lower electronic or magnetic state. Its Fermi surface is in r²SCAN, PBEsol, LAK (the meta-GGA of Lebeda, Aschebrock and Kümmel) and HSE06, all from that structure and any moments, with no further search. Spin–orbit coupling is left out unless it's named. The interpolated bands were cut into sheets at a row of energies, for a thermal mean at 295 K, and Chambers's formula was summed over the electrons' semiclassical orbits on them, without magnetic breakdown. Except in any section on phonons, the scattering isn't calculated. Every state is assumed to have either the same mean free path λ or the same relaxation time, whose size then cancels from the weak-field Hall coefficient.", "definitions": "The Hall tensor R is that of E = (R B) × J, and is negative for electrons. Its mean is a third of its trace. The Hall density is 1/|eR|, from that mean, and counts the carriers only for a single round pocket. ρλ is the resistivity times an equal path, and its mean is that of the mean conductivity. The Hall mobility is the size of the mean R over the mean resistivity, so in an anisotropic metal it mixes directions. It's left out where the anisotropy is extreme, or puts it above the mobility for every choice of axes. The ballistic conductance is per area of the named plane. x lies along a, y in the plane of a and b, and z at right angles to both.", "tests": "Our tests, as shares of a Hall tensor's largest component (or of 0.5e-10 m³/C, if that is more), for assumed scattering: in the main method, finer meshes and sheets moved about 4,000 metals' tensors at 0 K by a median 0.3%, about one in 100 by over 10%, and the worst by 56%. Our own sum over the triangles stands in for the orbits where the usual sheets failed, where ρλ differs over tenfold between directions, or where the tensors at 0 and 295 K lie very far apart. In PBEsol, VASP with BoltzTraP2 repeated 131 cells of up to 8 atoms within a median 2.5% for equal paths and 5% for equal times, though a tenth were over about 20% off, and the worst 73%. The finer settings moved the mean transverse magnetoresistance at 100 T nm by a median 0.3% of itself and up to 20%, where it's over 0.001%. HSE06's k-mesh is twice as coarse as the others', and neither it nor the phonons' meshes were tested.", "lab_check": "Our Hall coefficients missed their lab check, which was fixed beforehand for equal paths. In 15 nonmagnetic compounds at room temperature, two of them silicides and none an aluminide, the main method's differed from the measured ones by a median 59%, with one sign wrong, and 5 of 14 elements' signs were wrong too. For equal times the compounds' differed by 57%, with no sign wrong. With the phonons' own scattering they differed by 39%, with no sign wrong, in the 14 that gave a value. Most of the measurements are of films or were read off figures, and three doubtful ones were left out. Other studies of three of our worst misses, which we looked for only afterwards, differ from those used by up to tenfold and lie nearer to ours, so these figures may overstate our errors up to twofold.", "series": ["Crystals in Fm-3m with 1 Al, 2 Cu and 1 X in the primitive cell: Hall coefficients", "Crystals in Fm-3m with 2 Cu, 1 Sc and 1 X in the primitive cell: Hall coefficients", "Crystals in Fm-3m with 1 Al, 1 Sc and 2 X in the primitive cell: Hall coefficients"], "with_the_phonons'_scattering": {"method": "The linearised Boltzmann equation was solved at 295 K, at each functional's own 0 K lattice and without spin–orbit coupling, with harmonic phonons and their couplings from density-functional perturbation theory. It leaves out thermal expansion, anharmonicity, defects and all other scattering. The mean free path is ρλ over the resistivity, averaged over three axes.", "doubts": ["Some of these results are doubtful; see the notes after them."], "by_method": {"r²SCAN": {"Hall_coefficient_1e-10_m3_C": 0.274, "resistivity_uohm_cm": 13.3, "mean_free_path_nm": 9.34, "Hall_mobility_cm2_V_s": 2.1, "cell_lengths_A": [6.159, 6.159, 6.159]}, "PBEsol": {"Hall_coefficient_1e-10_m3_C": 0.447, "resistivity_uohm_cm": 13.7, "mean_free_path_nm": 8.82, "Hall_mobility_cm2_V_s": 3.3, "cell_lengths_A": [6.127, 6.127, 6.127]}, "RPBE": {"Hall_coefficient_1e-10_m3_C": 0.388, "resistivity_uohm_cm": 14.9, "mean_free_path_nm": 8.41, "Hall_mobility_cm2_V_s": 2.6, "cell_lengths_A": [6.276, 6.276, 6.276]}}, "the_resistivity's_lab_check": "This method missed its lab check. At room temperature the main method differed from the measured phonon-limited resistivities of 10 compounds by a factor of 1.6 on average (7 too low). Studies of one compound can differ by 70%. It differed from 16 less certain values, most of which include defects' resistance, by a factor of 1.9 on average (15 too low).", "notes_on_the_results": {"doubts": ["In r²SCAN the program puts the Hall tensor's numerical error at over 5%."]}}, "Hall_coefficient_at_295_K_for_assumed_scattering_1e-10_m3_C": {"r²SCAN": {"equal_mean_free_paths": 2.72, "equal_relaxation_times": 0.24}, "PBEsol": {"equal_mean_free_paths": 2.65, "equal_relaxation_times": 0.321}, "LAK": {"equal_mean_free_paths": 2.86, "equal_relaxation_times": 0.228}, "HSE06": {"equal_mean_free_paths": 2.93, "equal_relaxation_times": 0.239}}, "its_mean_for_equal_paths": {"sign": "All 4 methods with a value have it positive, though they share that assumption.", "range_across_methods_1e-10_m3_C": 0.28, "as_percent_of_their_mean_size": 10.0}, "from_that_mean": {"r²SCAN": {"sign": "as of holes", "Hall_density_1e22_per_cm3": 2.3, "Hall_density_per_atom": 0.336, "Hall_mobility_for_each_nm_of_path_cm2_V_s": 2.19}, "PBEsol": {"sign": "as of holes", "Hall_density_1e22_per_cm3": 2.35, "Hall_density_per_atom": 0.344, "Hall_mobility_for_each_nm_of_path_cm2_V_s": 2.18}, "LAK": {"sign": "as of holes", "Hall_density_1e22_per_cm3": 2.18, "Hall_density_per_atom": 0.319, "Hall_mobility_for_each_nm_of_path_cm2_V_s": 2.22}, "HSE06": {"sign": "as of holes", "Hall_density_1e22_per_cm3": 2.13, "Hall_density_per_atom": 0.311, "Hall_mobility_for_each_nm_of_path_cm2_V_s": 2.2}}, "by_band_in_r²SCAN_for_equal_paths": {"about": "The bands near the Fermi level, upwards in energy, but for those with next to no part. Two that a screw axis sticks together on a face of the zone count as one.", "bands": [{"percent_of_the_conductivity": 58.5, "part_of_the_mean_Hall_coefficient_1e-10_m3_C": 5.04}, {"percent_of_the_conductivity": 41.5, "part_of_the_mean_Hall_coefficient_1e-10_m3_C": -2.33}]}, "magnetoresistance": {"about": "The rise of the resistivity in a field, in % and to no finer than 0.001, for equal paths. It depends only on the field times the path. A mean is over fields and currents along x, y and z. These values have no lab check.", "transverse_mean": {"r²SCAN": {"100 T nm": 0.68, "1000 T nm": 38.0}, "PBEsol": {"100 T nm": 0.7, "1000 T nm": 38.0}, "LAK": {"100 T nm": 0.68, "1000 T nm": 39.0}, "HSE06": {"100 T nm": 0.7, "1000 T nm": 40.0}}, "longitudinal_mean": {"r²SCAN": {"100 T nm": 0.21, "1000 T nm": 4.3}, "PBEsol": {"100 T nm": 0.22, "1000 T nm": 4.8}, "LAK": {"100 T nm": 0.19, "1000 T nm": 3.7}, "HSE06": {"100 T nm": 0.19, "1000 T nm": 3.8}}}, "Fermi_surface": {"r²SCAN": {"rho_lambda_1e-16_ohm_m2": 12.4, "mean_speed_1e5_m_s": 6.71, "ballistic_conductance_1e15_S_m2": {"(001)": 0.571, "(110)": 0.595, "(111)": 0.636}}, "PBEsol": {"rho_lambda_1e-16_ohm_m2": 12.2, "mean_speed_1e5_m_s": 6.35, "ballistic_conductance_1e15_S_m2": {"(001)": 0.583, "(110)": 0.607, "(111)": 0.649}}, "LAK": {"rho_lambda_1e-16_ohm_m2": 12.9, "mean_speed_1e5_m_s": 6.69, "ballistic_conductance_1e15_S_m2": {"(001)": 0.549, "(110)": 0.573, "(111)": 0.611}}, "HSE06": {"rho_lambda_1e-16_ohm_m2": 13.4, "mean_speed_1e5_m_s": 7.77, "ballistic_conductance_1e15_S_m2": {"(001)": 0.53, "(110)": 0.553, "(111)": 0.589}}}, "at_0_K": {"Hall_coefficient_1e-10_m3_C": {"r²SCAN": {"equal_mean_free_paths": 2.86, "equal_relaxation_times": 0.312}}, "largest_change_of_a_component_with_finer_meshes_and_sheets_in_r²SCAN": {"equal_mean_free_paths": {"1e-10_m3_C": 0.004, "percent_of_the_largest_component": 0.1}, "equal_relaxation_times": {"1e-10_m3_C": 0.002, "percent_of_the_largest_component": 0.6}}}, "copper_calculated_likewise": {"Hall_coefficient_at_295_K_1e-10_m3_C": {"with_the_phonons'_scattering": {"r²SCAN": -0.399, "PBEsol": -0.389, "RPBE": -0.477}, "equal_mean_free_paths": {"r²SCAN": -0.357, "PBEsol": -0.358, "LAK": -0.35, "HSE06": -0.375}, "equal_relaxation_times": {"r²SCAN": -0.452, "PBEsol": -0.453, "LAK": -0.444, "HSE06": -0.472}}, "transverse_magnetoresistance_at_100_T_nm_percent": {"r²SCAN": 0.027, "PBEsol": 0.027, "LAK": 0.027, "HSE06": 0.028}}, "structure_in_r²SCAN": {"conventional_cell": {"lengths_A": [6.1594, 6.1594, 6.1594], "angles_deg": [90.0, 90.0, 90.0]}, "primitive_vectors_A": [[0.0, 3.0797, 3.0797], [3.0797, 0.0, 3.0797], [3.0797, 3.0797, 0.0]], "fractional_sites": [["Sc", 0.5, 0.5, 0.5], ["Al", 0.0, 0.0, 0.0], ["Cu", 0.75, 0.75, 0.75], ["Cu", 0.25, 0.25, 0.25]]}, "run_times": ["r²SCAN relaxation of the crystal, with a search for lower electronic states, in our DFT code (4 atoms): 38 s on 32 vCPUs (AMD EPYC).", "r²SCAN Fermi sheets at 295 K, with their orbits in a magnetic field, in our DFT code (4 atoms): 140 s on 16 vCPUs (AMD EPYC 9R45).", "r²SCAN Fermi sheets at 0 K, with their orbits in a magnetic field, in our DFT code, 2 runs (4 atoms): 10 to 28 s each on 16 vCPUs (AMD EPYC, AMD EPYC 9755).", "PBEsol Fermi sheets at 295 K, with their orbits in a magnetic field, in our DFT code (4 atoms): 74 s on 16 vCPUs (AMD EPYC).", "LAK Fermi sheets at 295 K, with their orbits in a magnetic field, in our DFT code (4 atoms): 228 s on 16 vCPUs (Intel Xeon).", "HSE06 Fermi sheets at 295 K, with their orbits in a magnetic field, in our DFT code (4 atoms): 201 s on 16 vCPUs (Intel Xeon).", "r²SCAN phonons and their Hall coefficient, in our DFT code (4 atoms): 375 s on 32 vCPUs (AMD EPYC).", "PBEsol relaxation of the crystal, with a search for lower electronic states, in our DFT code (4 atoms): 17 s on 32 vCPUs (Intel Xeon).", "PBEsol phonons and their Hall coefficient, in our DFT code (4 atoms): 862 s on 32 vCPUs (AMD EPYC 9755).", "RPBE relaxation of the crystal, with a search for lower electronic states, in our DFT code (4 atoms): 31 s on 32 vCPUs (Intel Xeon).", "RPBE phonons and their Hall coefficient, in our DFT code (4 atoms): 846 s on 32 vCPUs (AMD EPYC 9755)."]}